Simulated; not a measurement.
{"formula": "CdZnSn2As4", "space_group": "I-4", "property": "band gap", "method": {"name": "HSE06, without phonons or spin–orbit coupling, but for the values that name the coupling", "program": "dft"}, "notes": ["The change that spin–orbit coupling makes to the gap is from HSE06 made self-consistent with it.", "In our tests on 16 gaps under 4 eV, HSE06 with the coupling was 0.2 eV narrower than measured on average, and it can be 1 eV narrower in an ionic crystal.", "The remaining notes are on the crystal's structure and ground state.", "The ground state's two gaps alone don't show whether spin–orbit coupling has inverted the bands."], "structure": {"cell": {"a": 5.968, "c": 11.878}, "sites": [["Cd", "2a", 0, 0, 0], ["Zn", "2c", 0, 0.5, 0.25], ["Sn", "2b", 0, 0, 0.5], ["Sn", "2d", 0, 0.5, 0.75], ["As", "8g", 0.2377, 0.2601, 0.3698]], "relaxed_in": "r²SCAN+rVV10", "starting_structure": "a calculated one from the Open Quantum Materials Database"}, "values": {"band_gap_eV": 0.51, "gap_type": "direct", "valence_top_at": "Γ", "conduction_bottom_at": "Γ", "least_direct_gap_eV": 0.51, "band_gap_with_spin_orbit_eV": 0.39, "least_direct_gap_with_spin_orbit_eV": 0.39}, "ground_state": {"method": "r²SCAN+rVV10", "program": "dft", "energy_above_hull_meV_per_atom": 6, "band_gap_eV": 0.15, "band_gap_with_spin_orbit_eV": 0.05, "magnetic_order": "none"}, "notes_on_the_results": {"on_the_method": {"known_error": "In our tests on 27 semiconductors to which it gave under 1 eV, HSE06 missed the measured gap by 0.2 eV on average."}}, "run_times": {"this_property": ["HSE06 single point (8 atoms, 75 k-points): 41 s on 16 vCPUs (Intel Xeon).", "HSE06 single point with band energies (8 atoms, 75 k-points, bands at 3 k-points): 1.8 min on 16 vCPUs (AMD EPYC).", "HSE06+SOC single point (8 atoms, 75 k-points): 3.3 min on 16 vCPUs (AMD EPYC).", "HSE06+SOC single point with band energies, 2 runs (8 atoms, 75 k-points, bands at 3 k-points): 4.5 min each on 32 vCPUs (Intel Xeon).", "Together these used 6.4 vCPU-hours."]}}